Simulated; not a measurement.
{"formula": "EuMn2O8", "space_group": "P-3m1", "property": "electric field gradients and quadrupole couplings", "method": {"name": "r²SCAN+rVV10", "program": "dft", "known_error": "In our tests on 74 crystals, none a known magnet or with a U, 83 quadrupole couplings lay typically 10% from the measured ones, but small ones can be far off, and in four salts with nearly degenerate d orbitals Fe's Mössbauer splittings were mostly 1.6 to 3 times too large."}, "notes": ["The gradients are for atoms at rest. Vzz is the tensor's principal value of largest size. A coupling is the size of eQVzz/h, for the isotope's tabulated quadrupole moment Q (Stone, IAEA, INDC(NDS)-0833, 2021). A site's number counts its element's sites in the structure's order.", "Spin–orbit coupling is left out, which can move the gradients at and beside Eu. In our tests it moved some heavy elements' by next to nothing, and Bi's in Bi₂Se₃ by over half.", "The gradients are those of the magnetic state, whose order, uneven filling of the orbitals or slight distortion can give a site a gradient or an asymmetry that the structure's symmetry forbids. Where it makes a site's atoms differ, the largest is given. An NQR line leaves out the hyperfine field of that order, which would split it.", "The remaining notes are on the crystal's structure and ground state.", "r²SCAN can make the volume of a compound of divalent Eu 5% too small. It also binds trivalent Eu too weakly, by about 0.6 eV for each Eu atom beyond its usual error, in our test against measurement."], "caution": "Some of these results are doubtful; see the notes after them.", "values": {"sites": {"Eu": {"Vzz_1e21_V_per_m2": null}, "Mn": {"Vzz_1e21_V_per_m2": 0.96, "asymmetry": 0.0, "Vzz_axis": "along c (towards a neighbouring O)", "isotope": "55Mn", "quadrupole_coupling_size_MHz": 7.63, "highest_NQR_line_MHz": 2.29}, "O1": {"Vzz_1e21_V_per_m2": 4.23, "asymmetry": 0.0, "isotope": "17O", "quadrupole_coupling_size_MHz": 2.62, "highest_NQR_line_MHz": 0.785}, "O2": {"Vzz_1e21_V_per_m2": 5.43, "asymmetry": 0.36, "isotope": "17O", "quadrupole_coupling_size_MHz": 3.36, "highest_NQR_line_MHz": 0.984}}}, "structure": {"cell": {"a": 6.033, "c": 4.902}, "sites": [["Eu", "1a", 0, 0, 0], ["Mn", "2d", "1/3", "2/3", 0.3671], ["O", "2d", "1/3", "2/3", 0.688], ["O", "6i", 0.1869, 0.8131, 0.2611]], "relaxed_in": "r²SCAN+rVV10", "starting_structure": "a guess, made by putting other elements into another crystal's structure, and relaxing or resizing it with learned potentials"}, "ground_state": {"method": "r²SCAN+rVV10", "program": "dft", "energy_above_hull_meV_per_atom": 207, "magnetic_order": "ferromagnetic"}, "notes_on_the_results": {"notes": ["In 10²¹ V/m², Vzz comes out as +4.62 (asymmetry 0.00) at Eu. That isn't given as a value, since the f shell isn't half full, and this calculation can't be relied on for which of its orbitals are filled.", "By Löwdin's projections, Mn's d orbitals hold 5.13 electrons, and dxy + dx²−y² − (dxz + dyz)/2 − dz² is −0.02, with z along the axis of Vzz. These counts move charge from anions to cations, so they compare only between sites with like neighbours, and to about 0.03 electron. A positive imbalance makes Vzz more positive, but uneven p orbitals, which aren't counted, often outweigh it.", "At O1 and O2, a coarser mesh of k-points may change the gradient by up to a quarter, or by 0.04 × 10²¹ V/m² where it is small.", "The remaining notes are on the crystal's structure and ground state.", "The crystal's relaxation moved far from the starting structure.", "Its Eu has a moment of about 6 μB, which marks it as trivalent, or nearly so. The real trivalent ion has no moment in its ground state, since its orbital moment, which is left out here, cancels its spin. r²SCAN+rVV10 also puts its one empty majority-spin 4f level at or just above the Fermi level, which closes any real gap or makes it far too narrow.", "r²SCAN puts europium's filled 4f states too high, which often closes a gap, and then makes its magnetic order unreliable. In that functional the crystal's electrons nearly fill whole bands, so the real one may well be a semiconductor.", "r²SCAN+rVV10 can choose the wrong magnetic order in a metal."]}, "run_times": {"this_property": ["r²SCAN+rVV10 single point with electric field gradients, 2 runs (11 atoms, spin-polarised): 21 s (640 k-points) and 50 s (1,404 k-points) on 16 vCPUs (AMD EPYC).", "r²SCAN+rVV10 single point (11 atoms, 640 k-points, spin-polarised): 24 s on 16 vCPUs (AMD EPYC).", "Together these used 25 vCPU-minutes."]}}